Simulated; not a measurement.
{"formula": "Bi3O5", "space_group": "P-1", "property": "Seebeck coefficient against doping and temperature", "of": {"carriers": "holes"}, "method": {"name": "Boltzmann equation at a constant relaxation time, on HSE06's bands with spin–orbit coupling, as our own script fitted them to its levels and r²SCAN's", "program": "The DFT code and BoltzTraP2 26.3.1", "known_error": "In our only tests with gaps over 1 eV in r²SCAN, on three oxides and TiCoSb, whose gaps reach 2.2 eV, it fell short of all 14 measured coefficients, typically by a third."}, "notes": ["BoltzTraP2 interpolated the bands from 591 k-points that symmetry leaves distinct, and misses further points near the edges by about 1 meV.", "Each mass is that of one parabolic band with as many holes and the same conductivity or Seebeck coefficient.", "The values without an axis are for grains of all orientations side by side. In so low a symmetry the axes are the conductivity's principal ones, which are found anew at each doping and temperature.", "While one sign of carrier conducts, the coefficient depends on how the relaxation time changes with energy, and not on its length. The second set of values has scattering in proportion to the density of states, which in doped crystals missed measurements by more, nearly always falling short, and sometimes had the wrong sign.", "The highest power factor is sought among the dopings of 10¹⁷ to 10²¹ per cm³ that give the coefficient the carriers' own sign, and leave the Fermi level within 0.5 eV of the gap.", "Doping only moves the Fermi level in the static crystal's bands, which is crude at 10²¹ per cm³. Phonon drag and polarons are left out, and whether the crystal can be so doped or so heated isn't calculated.", "The remaining notes are on the crystal's structure and ground state.", "The gap in r²SCAN is typically 20 to 30% too narrow, by our tests."], "structure": {"cell": {"a": 5.748, "b": 6.689, "c": 8.087, "alpha": 69.87, "beta": 89.49, "gamma": 67.78}, "sites": [["Bi", "1a", 0, 0, 0], ["Bi", "1b", 0, 0, 0.5], ["Bi", "2i", 0.2915, 0.4031, 0.1604], ["Bi", "2i", 0.3288, 0.3581, 0.6457], ["O", "2i", 0.0712, 0.3017, 0.9735], ["O", "2i", 0.096, 0.3402, 0.3839], ["O", "2i", 0.1451, -0.0024, 0.768], ["O", "2i", 0.3573, 0.7228, 0.1444], ["O", "2i", 0.3922, 0.6845, 0.5502]], "relaxed_in": "r²SCAN", "starting_structure": "a calculated one from the Alexandria database"}, "values": {"net_doping_per_cm3": [1e+18, 1e+19, 1e+20, 1e+21], "seebeck_coefficient_microvolt_per_K": {"300 K": [654, 456, 262, 91], "600 K": [726, 527, 330, 135], "900 K": [752, 553, 355, 154]}, "seebeck_coefficient_with_scattering_by_density_of_states_microvolt_per_K": {"300 K": [590, 393, 203, 53], "600 K": [683, 485, 289, 111], "900 K": [730, 532, 334, 144]}, "seebeck_coefficient_by_axis_microvolt_per_K": {"best conducting": {"300 K": [627, 430, 260, 105], "600 K": [745, 547, 348, 148], "900 K": [764, 566, 367, 162]}, "second": {"300 K": [686, 487, 266, 65], "600 K": [697, 499, 301, 110], "900 K": [730, 531, 333, 135]}, "third": {"300 K": [651, 453, 258, 97], "600 K": [728, 529, 332, 138], "900 K": [753, 555, 356, 153]}}, "conductivity_over_relaxation_time_1e18_per_ohm_m_s": {"300 K": [0.013, 0.13, 1.3, 11], "600 K": [0.01, 0.1, 1.0, 8.9], "900 K": [0.0083, 0.083, 0.82, 7.3]}, "conductivity_over_relaxation_time_by_axis_1e18_per_ohm_m_s": {"best conducting": {"300 K": [0.018, 0.18, 1.7, 18], "600 K": [0.016, 0.16, 1.6, 15], "900 K": [0.014, 0.14, 1.4, 13]}, "second": {"300 K": [0.016, 0.16, 1.6, 11], "600 K": [0.011, 0.11, 1.1, 8.1], "900 K": [0.008, 0.08, 0.78, 6.3]}, "third": {"300 K": [0.0045, 0.045, 0.44, 3.6], "600 K": [0.0036, 0.036, 0.36, 3.1], "900 K": [0.0029, 0.029, 0.29, 2.6]}}, "fermi_level_below_the_valence_band_top_eV": {"300 K": [-0.13, -0.07, -0.01, 0.09], "600 K": [-0.32, -0.2, -0.08, 0.06], "900 K": [-0.53, -0.35, -0.17, 0.03]}, "conductivity_mass_in_electron_masses": {"300 K": [2.2, 2.2, 2.2, 2.6], "600 K": [2.7, 2.7, 2.8, 3.2], "900 K": [3.4, 3.4, 3.4, 3.9]}, "seebeck_mass_in_electron_masses": {"300 K": [3.5, 3.5, 3.5, 3.2], "600 K": [3.0, 3.0, 3.0, 2.6], "900 K": [2.5, 2.5, 2.4, 2.1]}, "highest_power_factor_over_relaxation_time_1e10_W_per_m_K2_s": {"300 K": 12, "600 K": 18, "900 K": 18}, "doping_at_that_power_factor_per_cm3": {"300 K": 4e+20, "600 K": 6e+20, "900 K": 6e+20}, "seebeck_coefficient_at_that_power_factor_microvolt_per_K": {"300 K": 157, "600 K": 183, "900 K": 194}, "gap_of_these_bands_eV": 2.1}, "ground_state": {"method": "r²SCAN", "program": "dft", "energy_above_hull_meV_per_atom": 64, "magnetic_order": "none"}, "notes_on_the_results": {"notes": ["The bands are r²SCAN's, corrected by a fit to HSE06's own levels at 40 k-points. Near the edges the fit misses a point that is left out of it by about 3 meV, on average.", "The bands have a gap of 2.10 eV, against a gap of 1.46 eV in r²SCAN with spin–orbit coupling.", "Within 0.3 eV of their top, the valence bands have maxima at the zone-boundary point k = (0.5, 0, 0) (one valley). Here k is in the reciprocal axes of the conventional cell. Valleys with a barrier of under 15 meV between them count as one."]}, "run_times": {"this_property": ["r²SCAN+SOC single point with band energies, 9 runs (16 atoms, 48 k-points): from 18 s (bands at 10 k-points) to 54 s (bands at 101 k-points) on 16 vCPUs (AMD EPYC), summing to 6.2 min.", "Gaussian-process model of a hybrid's correction to the bands, 3 runs: 2 to 3 s each on 4 vCPUs (AMD EPYC), summing to 7 s.", "HSE06+SOC single point with band energies, 3 runs (16 atoms, 18 k-points, light settings): from 1.8 min (bands at 9 k-points) to 2.0 min (bands at 12 k-points) on 16 vCPUs (AMD EPYC), summing to 5.6 min.", "BoltzTraP2, band interpolation and Boltzmann transport (16 atoms, 7 bands, 591 irreducible k-points): 9 s on 4 vCPUs (AMD EPYC).", "BoltzTraP2, band interpolation and search for valleys (16 atoms, 7 bands, 591 irreducible k-points): 6 s on 4 vCPUs (AMD EPYC).", "Together these used 3.2 vCPU-hours."]}}